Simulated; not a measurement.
{"formula": "MgMoRu2", "space_group": "P4/mmm", "property": "orbital make-up of the electronic states", "method": {"name": "r²SCAN, with Löwdin's projections of the states", "program": "our DFT code", "known_error": "In our tests on 61 crystals, our DFT code and VASP agreed within 0.05 eV on a centre and 1 point on a share nine times in ten, but another choice of orbitals often changes a share by 10 to 60% of itself, and typically moves a centre by 0.1 eV, or by 0.3 for an early metal's d and 0.7 for a metal's p."}, "notes": ["Our DFT code projects the states on free atoms' orbitals, made orthogonal by Löwdin's method, and our own script averages over energy, so counts and shares are approximate.", "A shell's centre is the mean energy of the middle 80% of its filled states, over all its element's atoms, and its marks are the means around their 10% and 90% points. Its count includes its share of the bonds, so a formally empty shell has one too.", "Energies are from the Fermi level, and states are counted down to −12 eV, or −17 for Mo 4d. A shell may have gaps between its marks, so its centre is a mean and needn't be a level. Weight in a distant band can pull a mark far out, and the centre too.", "Densities of states are of both spins, and are converged to about 5%, except beside narrow peaks and in dips. Those at the Fermi level are averaged over about 0.1 eV, so beside a steep edge they take in its tail.", "The rest of the states lies in shells that aren't named, such as most elements' outer s, or in no orbital, as between the atoms. Most metals' empty p shells aren't projected on, so their neighbours' counts and shares take in part of that weight."], "values": {"filled_shells": {"Mo 4d": {"electrons_per_atom": 5.0, "centre_eV": -3.73, "lower_mark_eV": -5.4, "upper_mark_eV": -1.2}, "Ru 4d": {"electrons_per_atom": 7.5, "centre_eV": -2.81, "lower_mark_eV": -4.9, "upper_mark_eV": -1.1}}, "states_at_the_fermi_level_per_eV_per_atom": 0.5, "mean_states_per_eV_per_atom_in_ranges_from_the_fermi_level": {"−1.5 to 0 eV": 0.78, "−0.3 to 0 eV": 0.3, "0 to 0.3 eV": 0.68, "0 to 1.5 eV": 1.01}, "shares_at_the_fermi_level_percent": {"Ru 4d": 43, "Mo 4d": 42, "the rest": 15}, "states_at_the_fermi_level_per_eV_per_atom_of_its_element": {"Mo 4d": 0.85, "Ru 4d": 0.43}}, "structure": {"cell": {"a": 3.074, "c": 6.27}, "sites": [["Mg", "1a", 0, 0, 0], ["Mo", "1b", 0, 0, 0.5], ["Ru", "2h", 0.5, 0.5, 0.2644]], "relaxed_in": "r²SCAN", "starting_structure": "a calculated one from the Alexandria database"}, "ground_state": {"method": "r²SCAN", "program": "our DFT code", "energy_above_hull_meV_per_atom": 32, "magnetic_order": "none"}, "notes_on_the_results": {"notes": ["Within 1.5 eV of the Fermi level the density of states, per eV and atom and averaged over about 0.1 eV, is highest (1.51) at −1.30 eV. It stays above half of that from −2.78 to −0.88 eV, which reaches beyond those 1.5 eV. Within 1.5 eV of the Fermi level it is lowest (0.24) at −0.25 eV.", "The remaining notes are on the crystal's structure and ground state.", "The crystal lies 32 meV per atom above another structure of this formula, one built by analogy with a form of MgWRu₂, in space group Fm-3m."]}, "run_times": {"this_property": ["Our DFT code, r²SCAN single point with density of states (4 atoms, 864 k-points, 4,851-point k-mesh for the density of states): 13 s on 4 vCPUs (AMD EPYC)."]}}